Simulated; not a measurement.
{"formula": "ZrSnF6", "space_group": "P2/c", "property": "point defect", "of": {"defect": "interstitial H"}, "method": {"name": "DD-RSH-CAM supercell at one k-point, with the atoms held where r²SCAN+rVV10 left them after a search in PBEsol, and corrected for its size", "program": "VASP 6.6.1, with our DFT code for the band gap and the permittivities, and pydefect 0.10.1 for the correction", "known_error": "Hydrogen's levels were 0.13 eV from measured ones on average in eight semiconductors, though in wide gaps it came out deep where a shallow state is also seen."}, "notes": ["Charges from +1 to −3 were calculated, in a supercell of 96 atoms whose images lie 10.3 Å apart. There, at one mean-value k-point, away from Γ, VASP relaxed 18 defect structures with PBEsol, and then, with r²SCAN+rVV10, the best at each charge that the defect held. A relaxation stops, often at its first step in the second functional, once it is predicted to gain under 4 meV more in the first or 8 meV in the second, and that gain is counted. One that runs out of steps may have up to 50 meV left. The size correction (after Kumagai and Oba) uses a static permittivity of 10 to 26 by axis.", "The study in r²SCAN has these doubts. A charge more negative than −1 would be unusual for this defect, and isn't counted. Its last electrons may be trapped on the host's atoms beside it. Whether a charge more negative than −1 is stable isn't known, since that turns on an energy that this method can't give. The hybrid ran only on its structures, so a level beside a charge of −2 isn't settled here either.", "Only its likeliest places were calculated, so a lower one may have been missed. Only the nearest neighbours are listed, so longer bonds may be left out.", "The remaining notes are on the crystal's structure and ground state.", "The gap of a halide in r²SCAN+rVV10 is typically 25 to 35% too narrow, by our tests."], "caution": "Some of these results are doubtful; see the notes after them.", "values": {"host_band_gap_eV": 6.57, "stable_charges": [1, -1], "further_charges_may_be_stable": true, "transition_levels": [{"charges": "+1/-1", "above_valence_band_eV": 4.1, "below_conduction_band_eV": 2.48}]}, "structure": {"cell": {"a": 6.614, "b": 5.128, "c": 7.319, "beta": 120.01}, "sites": [["Zr", "2e", 0, 0.02, 0.25], ["Sn", "2f", 0.5, 0.5294, 0.25], ["F", "4g", 0.1074, 0.1955, 0.0262], ["F", "4g", 0.2351, 0.3075, 0.4157], ["F", "4g", 0.3083, 0.1689, 0.8099]], "relaxed_in": "r²SCAN+rVV10", "starting_structure": "a measured one from the Crystallography Open Database"}, "ground_state": {"method": "r²SCAN+rVV10", "program": "our DFT code", "energy_above_hull_meV_per_atom": 0, "magnetic_order": "none"}, "notes_on_the_results": {"notes": ["VASP then ran DD-RSH-CAM on six of the defect's structures and on the perfect cell, with the atoms held. Those are the states that were stable in r²SCAN or might become so, and the hybrid hasn't tested any other charge. The valence-band top is the perfect cell's highest level, moved by r²SCAN's step from its k-point to the true top, and the gap of 6.6 eV is DD-RSH-CAM's by our DFT code. These values leave out spin–orbit coupling, which narrows the ground state's gap by 0.04 eV. DD-RSH-CAM's share of exact exchange falls from 100% at short range to 32% at long range, which is the inverse of the crystal's electronic permittivity, and is half way between at 0.4 Å. Where a band edge is made of d levels whose shell isn't full, DD-RSH-CAM's gap can be far too wide: by 1 to 3 eV in the monoxides from MnO to NiO (Liu et al., 2020, J. Phys.: Condens. Matter 32, 015502). In our tests it is 0.7 eV too wide in TiO₂, whose shell is empty, and in LiCoO₂, whose cobalt has no moment, it is 6.5 eV where HSE06 gives 4.2.", "As the Fermi level rises through the gap, the defect's charge seems to go from +1 to −1, then −3. (+1/−1) lies 4.10 eV above the valence-band top and 2.48 eV below the conduction-band bottom. It takes more than one electron at once (negative U), and there the charge 0 lies 0.96 eV higher. (−1/−3) isn't settled, and came out 5.01 eV above the valence-band top and 1.57 eV below the conduction-band bottom. It takes more than one electron at once (negative U), and there the charge −2 lies 0.12 eV higher.", "Counting from the valence-band top, the study from r²SCAN+rVV10's energies, in HSE06's gap of 5.0 eV, has (+1/−1) at 3.19 eV; (−1/−2) at 4.11 eV; (−2/−3) at 4.21 eV. That puts (+1/−1) 1.84 eV, (−1/−2) 0.92 eV and (−2/−3) 0.82 eV below HSE06's conduction-band bottom. Not all of that study's levels are settled.", "At a charge of +1, it has 2 F at 1.16 Å. At a charge of −1, it has 2 Sn at 1.91 to 2.05 Å, and 2 F atoms have moved 0.8 Å away from it. At a charge of −3, it has 2 Sn at 1.91 to 1.94 Å and 2 F at 2.30 Å, and 3 Sn atoms have moved 0.9 Å towards it.", "At a charge of +1, DD-RSH-CAM leaves a force of 1.0 eV/Å, net of any in the perfect cell, on an atom, so that state might gain up to some tenths of an eV by relaxing.", "At a charge of −3 at least one starting structure didn't settle, or rearranged the whole cell, and is left out.", "The remaining notes are on the crystal's structure and ground state.", "Only estimates put some other structures of this formula higher, so one may still be lower. They rest partly on a stored DFT result in our DFT code's r²SCAN, shifted by a fit to the scale of our DFT code's r²SCAN+rVV10, and partly on a structure that a learned potential relaxed, and DFT didn't."]}, "run_times": {"this_property": ["Our DFT code, r²SCAN DFPT permittivity and Born charges with their ground state (16 atoms, 48 k-points, further k-points of its own for the field's response): 11 s on 16 vCPUs (AMD EPYC).", "Our DFT code, RPA@r²SCAN dielectric matrix at one q-point with its ground state (16 atoms, 4 k-points, 897 empty bands, 150 eV screening cutoff): 22 s on 16 vCPUs (AMD EPYC).", "Our DFT code, DD-RSH-CAM single point (16 atoms, 30 k-points): 46 s on 16 vCPUs (AMD EPYC).", "Our DFT code, DD-RSH-CAM's screened stand-in single point with band energies (16 atoms, 30 k-points, bands at 2 k-points): 61 s on 16 vCPUs (AMD EPYC).", "Our DFT code, r²SCAN single point (16 atoms, 48 k-points): 8 s on 4 vCPUs (AMD EPYC).", "Our DFT code, r²SCAN single point (16 atoms, 180 k-points): 6 s on 16 vCPUs (AMD EPYC).", "Our DFT code, r²SCAN single point with band energies (16 atoms, 48 k-points, bands at 103 k-points): 12 s on 16 vCPUs (Intel Xeon).", "Our DFT code, r²SCAN single point with band energies, 2 runs (16 atoms, 48 k-points): 11 s (bands at 18 k-points) and 12 s (bands at 33 k-points) on 4 vCPUs (AMD EPYC).", "Our DFT code, HSE06 single point with band energies (16 atoms, 30 k-points, bands at 2 k-points): 53 s on 16 vCPUs (AMD EPYC).", "Our DFT code, r²SCAN single point with band energies (16 atoms, 96 k-points, bands at 4 k-points): 9 s on 4 vCPUs (AMD EPYC).", "Our DFT code, r²SCAN DFPT Γ-point phonons, permittivity and Born charges with their ground state (16 atoms, 48 k-points, further k-points of its own for the field's response): 30 s on 16 vCPUs (AMD EPYC).", "pydefect, finite-size charge corrections, 33 runs: 2 to 4 s each on 4 vCPUs (Intel Xeon), summing to 72 s.", "Its runs, timed or not, include those on the perfect crystal, and the semilocal search for the defect's structures."]}}